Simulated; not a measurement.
{"formula": "Mg2NiIrGe2", "space_group": "Ibam", "property": "orbital make-up of the electronic states", "method": {"name": "r²SCAN, with Löwdin's projections of the states", "program": "our DFT code", "known_error": "In our tests on 61 crystals, our DFT code and VASP agreed within 0.05 eV on a centre and 1 point on a share nine times in ten, but another choice of orbitals often changes a share by 10 to 60% of itself, and typically moves a centre by 0.1 eV, or by 0.3 for an early metal's d and 0.7 for a metal's p."}, "notes": ["Our DFT code projects the states on free atoms' orbitals, made orthogonal by Löwdin's method, and our own script averages over energy, so counts and shares are approximate.", "A shell's centre is the mean energy of the middle 80% of its filled states, over all its element's atoms, and its marks are the means around their 10% and 90% points. Its count includes its share of the bonds, so a formally empty shell has one too.", "Energies are from the Fermi level, and states are counted down to −12 eV, or −17 for Ge 4s and Ge 4p. A shell may have gaps between its marks, so its centre is a mean and needn't be a level. Weight in a distant band can pull a mark far out, and the centre too.", "Densities of states are of both spins, and are converged to about 5%, except beside narrow peaks and in dips. Those at the Fermi level are averaged over about 0.1 eV, so beside a steep edge they take in its tail.", "The rest of the states lies in shells that aren't named, such as most elements' outer s, or in no orbital, as between the atoms. Most metals' empty p shells aren't projected on, so their neighbours' counts and shares take in part of that weight.", "These states are calculated without spin–orbit coupling, which would split Ir 5d."], "values": {"filled_shells": {"Ni 3d": {"electrons_per_atom": 8.9, "centre_eV": -2.23, "lower_mark_eV": -3.9, "upper_mark_eV": -1.1}, "Ir 5d": {"electrons_per_atom": 8.2, "centre_eV": -3.56, "lower_mark_eV": -6.0, "upper_mark_eV": -1.4}, "Ge 4s": {"electrons_per_atom": 1.6, "centre_eV": -9.36, "lower_mark_eV": -11.0, "upper_mark_eV": -3.8}, "Ge 4p": {"electrons_per_atom": 3.5, "centre_eV": -3.73, "lower_mark_eV": -6.2, "upper_mark_eV": -0.9}}, "states_at_the_fermi_level_per_eV_per_atom": 0.47, "mean_states_per_eV_per_atom_in_ranges_from_the_fermi_level": {"−1.5 to 0 eV": 0.4, "−0.3 to 0 eV": 0.4, "0 to 0.3 eV": 0.45, "0 to 1.5 eV": 0.39}, "shares_at_the_fermi_level_percent": {"Ge 4p": 37, "Ni 3d": 23, "Ir 5d": 21, "Ge 4s": 3, "the rest": 16}, "states_at_the_fermi_level_per_eV_per_atom_of_its_element": {"Ni 3d": 0.65, "Ir 5d": 0.6, "Ge 4s": 0.047, "Ge 4p": 0.52}}, "structure": {"cell": {"a": 5.546, "b": 12.32, "c": 5.749}, "sites": [["Mg", "8j", 0.2463, 0.3416, 0], ["Ni", "4a", 0, 0, 0.25], ["Ir", "4b", 0.5, 0, 0.25], ["Ge", "8j", 0.237, 0.1181, 0]], "relaxed_in": "r²SCAN", "starting_structure": "a calculated one from the Alexandria database"}, "ground_state": {"method": "r²SCAN", "program": "our DFT code", "energy_above_hull_meV_per_atom": 48, "magnetic_order": "none"}, "notes_on_the_results": {"notes": ["Within 1.5 eV of the Fermi level the density of states, per eV and atom and averaged over about 0.1 eV, is highest (0.68) at the lower end of that range. Within 1.5 eV of the Fermi level it is lowest (0.24) at −0.95 eV."]}, "run_times": {"this_property": ["Our DFT code, r²SCAN single point with density of states (12 atoms, 7×7×7 k-mesh, 13×13×13 k-mesh for the density of states): 29 s on 16 vCPUs (AMD EPYC)."]}}